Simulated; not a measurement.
{"formula": "Co5Ir4", "space_group": "I4/mmm", "property": "relaxed structure and formation energy", "method": {"name": "r²SCAN", "program": "dft", "known_error": "On magnetic metals in our tests, it missed measured formation enthalpies by 0.08 eV per atom and volumes by 2% on average. Its competing phases and elements may have used one too. Put on one zero, their energies agreed within 0.13 meV per atom in nine of ten, but about one magnetic run in fifty ended in another state."}, "notes": ["A learned potential took the relaxation's first steps, and DFT finished it. No distortion of lower symmetry was looked for, except any that an order of spins or orbitals brings, so the crystal may be unstable against one.", "The values with spin–orbit coupling rest on a further run, with no atom moved and the spins started along c. All the others leave it out.", "The hull is built from a list of measured and predicted phases of these elements, in the same method. Most of those were relaxed by a learned potential and then loosely by DFT, which in a few left the potential's cell as it was.", "In our tests the cohesive energies of 22 transition metals missed by 0.4 eV per atom on average, and a compound carries its elements' errors in proportion.", "The states at the Fermi level are averaged over about 0.1 eV.", "A label such as Co1 counts that element's sites, in the structure's order.", "The formation energy is relative to ferromagnetic fcc Co (lower in r²SCAN than its usual form) and fcc Ir.", "Our list of phases has no other structure of this formula, so none was compared.", "r²SCAN puts the magnetic metals Cr, Fe and Co too low in energy beside many of their compounds, so one that has been made can seem unstable, most of all where that element is among its competing phases. In our tests, the formation energies of CoSb, Co₂P, Zr₂Co, HfCo₂, FeGe, FeSi and Cr₃Si lay about 0.1 to 0.2 eV per atom above measured ones, but those of Pt's alloys with Cr or Fe (CrPt₃, FePt, FePt₃ and Fe₃Pt) lay about as far below.", "r²SCAN can give a metal moments that are too large, or that the real one lacks, and can choose the wrong order."], "structure": {"cell": {"a": 7.821, "c": 3.67}, "sites": [["Co", "2a", 0, 0, 0], ["Co", "8i", 0.3422, 0, 0], ["Ir", "8h", 0.3339, 0.3339, 0]], "relaxed_in": "r²SCAN", "before_relaxation": {"source": "a calculated one from the Alexandria database", "space_group": "I4/mmm", "cell": {"a": 7.863, "c": 3.673}, "sites": [["Co", "2a", 0, 0, 0], ["Co", "8i", 0.3381, 0, 0], ["Ir", "8h", 0.3339, 0.3339, 0]]}}, "values": {"formation_energy_eV_per_atom": 0.075, "energy_above_hull_meV_per_atom": 75, "cohesive_energy_eV_per_atom": 5.72, "band_gap_eV": 0.0, "states_at_fermi_level_per_eV_per_atom": 1.08, "unenhanced_sommerfeld_coefficient_mJ_per_K2_per_mol_of_atoms": 2.54, "density_g_per_cm3": 15.74, "volume_Å3_per_atom": 12.47, "magnetic_order": "ferromagnetic", "kind_of_order_is_decided_in_this_method": true, "net_moment_μB_per_formula_unit": 10.01, "formation_energy_with_spin_orbit_eV_per_atom": 0.065, "band_gap_with_spin_orbit_eV": 0.0, "states_at_fermi_level_with_spin_orbit_per_eV_per_atom": 1.09, "dimensions_of_bonding": 3, "is_polar": false, "nearest_neighbours_Å": {"Co–Co": 2.47, "Co–Ir": 2.6}, "neighbours": {"Co1": "8 Ir at 2.60 Å and 4 Co at 2.68 Å [cuboctahedron]", "Co2": "6 Co (1 at 2.47, 4 at 2.53 and 1 at 2.68 Å) and 6 Ir (2 at 2.61 and 4 at 2.64 Å) [cuboctahedron]", "Ir": "8 Co (2 at 2.60, 2 at 2.61 and 4 at 2.64 Å) and 4 Ir (2 at 2.60 and 2 at 2.61 Å) [cuboctahedron]"}, "lowest_mixture_of_other_formulas": [{"formula": "Co", "share_of_atoms": 0.556}, {"formula": "Ir", "share_of_atoms": 0.444}], "energy_above_that_mixture_meV_per_atom": 75}, "notes_on_the_results": {"notes": ["The relaxed crystal is itself among the listed phases, one from Alexandria."]}, "run_times": {"relaxation_and_ground_state": ["The learned potential PET-OMat, first guess at the structure, which DFT may not use (9 atoms): 9 s on 4 vCPUs (AMD EPYC).", "r²SCAN single point, 9 runs: from 8 s (9 atoms, 320 k-points, light settings) to 32 s (18 atoms, 160 k-points, spin-polarised, light settings) on 4 vCPUs (AMD EPYC), summing to 2.6 min.", "r²SCAN single point, 10 runs (spin-polarised): from 9 s (18 atoms, 160 k-points, light settings) to 54 s (18 atoms, 180 k-points, light settings) on 16 vCPUs (AMD EPYC), summing to 3.9 min.", "r²SCAN relaxation, 5 runs (spin-polarised): from 20 s (9 atoms, 320 k-points, 5 steps) to 78 s (18 atoms, 180 k-points, 15 steps) on 16 vCPUs (AMD EPYC), summing to 3.6 min.", "r²SCAN single point with band energies (9 atoms, 1,296 k-points, bands at 229 k-points, spin-polarised): 33 s on 16 vCPUs (AMD EPYC).", "r²SCAN single point with density of states (9 atoms, 192 k-points, 1,536-point k-mesh for the density of states, spin-polarised): 12 s on 16 vCPUs (AMD EPYC).", "r²SCAN+SOC single point with density of states (9 atoms, 192 k-points, 1,536-point k-mesh for the density of states): 2.1 min on 16 vCPUs (AMD EPYC).", "Together these used 3.0 vCPU-hours."]}}